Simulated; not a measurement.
{"formula": "Bi4Cu4S9", "space_group": "Pnma", "property": "self-trapping of a carrier as a small polaron", "of": {"carrier": "hole"}, "method": {"name": "r²SCAN supercell at one k-point, searched from several distortions in PBEsol, with the carrier's self-interaction avoided by taking its energy from an orbital of the distorted, neutral cell and its forces from a run with a twentieth of it", "program": "VASP 6.6.1, with our DFT code for the permittivities", "known_error": "In 34 cases in oxides and halides, of which only three were free holes, it agreed with measurement on whether a carrier traps itself."}, "notes": ["A starting distortion around a single atom was calculated for Cu and S, and for no other element.", "Only a few of the crystal's bonds and sites were distorted, so a trap elsewhere isn't ruled out.", "The values leave out spin–orbit coupling.", "The remaining notes are on the crystal's structure and ground state.", "The ground state's band edges weren't searched for again with spin–orbit coupling, so its gap with that may be too wide. The ground state's two gaps alone don't show whether spin–orbit coupling has inverted the bands.", "r²SCAN puts Cu's and Ag's filled d levels too high, so such a compound's gap is typically 0.6 to 1.1 eV too narrow, and can close.", "With spin–orbit coupling a gap in r²SCAN is usually too narrow, unless the bands are inverted, so it needn't be nearer the real one than the gap without."], "caution": "The crystal's structure or ground state is in some doubt; see the notes after the results.", "structure": {"cell": {"a": 31.896, "b": 3.924, "c": 11.616}, "sites": [["Bi", "4c", 0.0275, 0.25, 0.1302], ["Bi", "4c", 0.2205, 0.25, 0.8524], ["Bi", "4c", 0.3918, 0.25, 0.2644], ["Bi", "4c", 0.4097, 0.25, 0.896], ["Cu", "4c", 0.0153, 0.25, 0.5816], ["Cu", "4c", 0.1362, 0.25, 0.1122], ["Cu", "4c", 0.1947, 0.25, 0.5657], ["Cu", "4c", 0.3053, 0.25, 0.6575], ["S", "4c", 0.0203, 0.25, 0.3691], ["S", "4c", 0.0303, 0.25, 0.8842], ["S", "4c", 0.0857, 0.25, 0.6089], ["S", "4c", 0.1435, 0.25, 0.9195], ["S", "4c", 0.154, 0.25, 0.4027], ["S", "4c", 0.1899, 0.25, 0.2473], ["S", "4c", 0.2628, 0.25, 0.5068], ["S", "4c", 0.3165, 0.25, 0.1733], ["S", "4c", 0.4023, 0.25, 0.6683]], "relaxed_in": "r²SCAN", "starting_structure": "a measured one from the Crystallography Open Database"}, "values": {"trapping_energy_eV": 0.0}, "ground_state": {"method": "r²SCAN", "program": "our DFT code", "energy_above_hull_meV_per_atom": 17, "magnetic_order": "none"}, "notes_on_the_results": {"notes": ["The supercell has 204 atoms, and its images lie 11.6 Å apart. In that cell, at one mean-value k-point, away from Γ, VASP relaxed six starting distortions with PBEsol, in which none bound the hole, and then the likeliest of them with r²SCAN. In r²SCAN, at that k-point, the undistorted cell's highest filled orbital is 67% on Cu and 29% on S, counting only what lies within spheres about the atoms.", "No self-trapped hole was found. From the likeliest starting structure it spread too far to count as localised in both functionals, even when the forces that it exerts on the atoms were artificially increased. So the trapping energy is given as 0. A large polaron, wider than the cell, isn't ruled out.", "The remaining notes are on the crystal's structure and ground state.", "Learned potentials relaxed some other structures of this formula and put them higher, and DFT didn't calculate them, so one may still be lower."]}, "run_times": {"this_property": ["Our DFT code, r²SCAN single point (68 atoms, 10 k-points): 23 s on 16 vCPUs (AMD EPYC).", "Our DFT code, r²SCAN DFPT Γ-point phonons, permittivity and Born charges with their ground state (68 atoms, 20 k-points, 88-point k-mesh for the density and further k-points of its own for the field's response): 23 min on 32 vCPUs (AMD EPYC).", "pydefect, finite-size charge corrections, 3 runs: 7 to 12 s each on 4 vCPUs, summing to 27 s."]}}